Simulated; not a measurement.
{"formula": "SrScAu", "space_group": "P4/nmm", "property": "magnetic ground state among collinear orders", "method": {"name": "r²SCAN", "program": "dft", "known_error": "On metals with no moment on V to Ni or in an f shell in our tests, it told rightly whether a magnet has a net moment or is an antiferromagnet in 4 of 7, gave moments to 7 of 18 that have no magnetic order, and made weak magnets' moments several times too large. Its competing phases and elements may have used any of our builds. Put on one zero, their energies agreed within 0.13 meV per atom in nine of ten, but about one magnetic run in fifty ended in another state."}, "notes": ["The moments are spins alone, and a site's is that within a sphere whose radius is about 0.4 of its atom's shortest bond.", "The values with spin–orbit coupling rest on a further run, with no atom moved and the spins started along c. All the others leave it out."], "caution": "Some of these results are doubtful; see the notes after them.", "values": {"magnetic_order": "ferromagnetic", "kind_of_order_is_decided_in_this_method": false, "net_moment_μB_per_formula_unit": 0.6, "magnetisation_T": 0.081, "site_moments_μB": {"Sr": 0.05, "Sc": 0.17}, "spin_polarisation_at_fermi_level_percent": -15, "with_spin_orbit": {"sizes_of_spin_moments_μB": {"Sc": 0.11}, "net_spin_moment_μB_per_formula_unit": 0.37}, "without_it_on_the_same_k_points": {"sizes_of_spin_moments_μB": {"Sc": 0.17}, "net_spin_moment_μB_per_formula_unit": 0.58}, "list_of_orders": [{"order": "parallel spins", "energy_meV_per_magnetic_atom": 0}, {"order": "spins opposed in all of the Sc–Sc pairs at 7.66 Å", "energy_meV_per_magnetic_atom": 2.8}, {"order": "no moments", "energy_meV_per_magnetic_atom": 14.2}]}, "structure": {"origin_choice": 2, "cell": {"a": 4.734, "c": 7.656}, "sites": [["Sr", "2c", 0.25, 0.25, 0.3637], ["Sc", "2a", 0.75, 0.25, 0], ["Au", "2c", 0.25, 0.25, 0.8053]], "relaxed_in": "r²SCAN", "starting_structure": "a calculated one from the Alexandria database"}, "ground_state": {"method": "r²SCAN", "program": "dft", "energy_above_hull_meV_per_atom": 67}, "notes_on_the_results": {"notes": ["By their coarse meshes of k-points, the list's energies can be several meV off.", "The polarisation is averaged over about 0.1 eV, and is negative since it favours the minority spin.", "The magnetic order is undecided, since the lowest states are too close to rank with confidence. One of them has opposed spins and no net moment, and the values are for another. DFT often gives a metal weak moments that the real one lacks, so this one's may not be real.", "This is the lowest state found from nine collinear starts. The list's distances and energies, per Sc, are from rougher runs with fewer k-points, on the structure relaxed from parallel spins. With the full k-points, and relaxed only where that promised a gain, the best other state lies 0.9 meV per Sc higher. Most of the moment lies outside the spheres of the atoms that count as magnetic, so these energies aren't couplings between those atoms' spins."]}}